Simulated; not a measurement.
{"formula": "La4SiPSe2", "space_group": "P2/m", "property": "Bader charges", "method": {"name": "r²SCAN+rVV10, with Bader's analysis of the density", "program": "our DFT code", "known_error": "In our tests on over 100 crystals, our DFT code's and VASP's mean charges of an element differed by 0.01 e in the median, and by about 0.3 e at most, in perchlorates, where our DFT code's match a calculation with all the electrons."}, "notes": ["A Bader charge is not an oxidation state: in a salt it's usually smaller, and in an alloy it also counts how the atoms share the space.", "Our own script averages the atoms' charges, and gives any maximum of the density on a bond between two like atoms of a non-metal or metalloid to those atoms.", "Electrons between the atoms, as in an electride, count as an atom's unless the density has a maximum there."], "values": {"mean_charges_e": {"La": 1.62, "Si": -1.87, "P": -1.81, "Se": -1.4}, "mean_basin_volumes_Å3": {"La": 23.3, "Si": 35.2, "P": 33.1, "Se": 34.2}}, "structure": {"cell": {"a": 7.485, "b": 4.323, "c": 7.532, "beta": 109.4}, "sites": [["La", "2m", 0.2551, 0, 0.7647], ["La", "2n", 0.2471, 0.5, 0.2384], ["Si", "1a", 0, 0, 0], ["P", "1e", 0.5, 0.5, 0], ["Se", "1f", 0, 0.5, 0.5], ["Se", "1g", 0.5, 0, 0.5]], "relaxed_in": "r²SCAN+rVV10", "starting_structure": "a calculated one from the Alexandria database"}, "ground_state": {"method": "r²SCAN+rVV10", "program": "our DFT code", "energy_above_hull_meV_per_atom": 11, "magnetic_order": "none"}, "run_times": {"this_property": ["Our DFT code, r²SCAN+rVV10 single point with Bader charges (8 atoms, 384 k-points): 17 s on 16 vCPUs (AMD EPYC)."]}}